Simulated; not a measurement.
{"material": "amorphous Sn₆₃Ga₂₇W₁₀ oxide", "nominal_atomic_percent": {"Ga": 9.11, "O": 66.27, "Sn": 21.25, "W": 3.37}, "how_its_cells_were_made": "The learned potential PET-MAD-S 1.6 cooled 6 melts of about 101 atoms (starting temperature 3400 to 3800 K) at 74 to 84 K/ps, with its pressure corrected to DFT's, to 45% of their starting temperature, and then to 300 K in a few ps. VASP, in r²SCAN+rVV10 without spin, then relaxed each glass's atoms and volume at 0 K. Springs kept the hot anions from pairing. So fast a quench leaves more disorder than a real glass has, and the composition may really crystallise or unmix.", "cell": "Number 4 of 6. One cell's values scatter about the glass's.", "atoms_in_the_cell": {"Ga": 8, "O": 66, "Sn": 21, "W": 4}, "structure": {"method": "A learned potential's quench, last relaxed in r²SCAN+rVV10 by our DFT code.", "cubic_cell_side_angstrom": 10.852, "positions_angstrom": {"Ga": [[3.22, 0.64, 1.91], [0.26, 2.96, 5.17], [5.46, 5.39, 1.24], [7.49, 8.12, 9.97], [4.28, 2.86, 7.46], [6.19, 5.2, 8.95], [7.22, 0.83, 2.03], [6.45, 1.25, 6.37]], "O": [[10.26, 1.99, 3.89], [10.63, 2.73, 7.14], [9.67, 7.1, 7.38], [6.91, 0.68, 0.16], [8.93, 6.73, 2.15], [5.71, 10.84, 7.76], [0.41, 6.69, 4.15], [1.5, 10.45, 4.04], [6.29, 8.28, 4.67], [6.95, 2.78, 5.4], [4.94, 2.14, 9.08], [10.78, 4.39, 10.36], [10.19, 4.7, 5.37], [7.27, 10.57, 5.75], [4.45, 10.19, 2.21], [1.73, 3.04, 1.59], [6.65, 2.38, 2.82], [1.6, 1.73, 5.71], [2.49, 10.56, 6.91], [0.68, 5.38, 7.87], [9.81, 9.67, 3.27], [10.39, 4.5, 2.26], [2.64, 4.41, 10.3], [10.61, 9.6, 0.12], [9.1, 0.8, 1.68], [5.85, 4.34, 10.56], [3.62, 7.86, 3.37], [6.67, 5.04, 2.54], [5.85, 9.24, 10.24], [9.91, 9.48, 5.74], [1.57, 1.06, 9.57], [7.68, 1.67, 7.74], [4.37, 3.82, 1.71], [4.76, 4.1, 4.33], [10.31, 0.39, 7.72], [8.98, 3.74, 8.87], [4.45, 8.11, 7.33], [4.71, 4.59, 8.04], [6.9, 10.2, 3.07], [4.51, 10.01, 4.94], [3.48, 9.84, 9.29], [8.23, 8.86, 0.72], [5.94, 7.82, 2.01], [2.52, 3.06, 7.87], [6.12, 6.86, 9.74], [4.06, 1.21, 0.38], [4.12, 6.56, 0.75], [1.69, 4.09, 4.62], [2.21, 5.38, 2.32], [2.91, 5.71, 6.52], [0.85, 6.5, 0.6], [2.78, 8.75, 0.49], [9.54, 1.44, 9.95], [1.48, 0.31, 1.4], [0.82, 8.36, 2.35], [4.6, 1.75, 6.08], [3.32, 1.68, 3.43], [7.64, 5.38, 7.86], [2.85, 7.07, 9.03], [7.23, 8.17, 7.21], [8.47, 9.55, 9.04], [0.88, 9.01, 8.64], [7.68, 5.13, 4.78], [8.77, 7.44, 4.73], [1.43, 7.96, 6.06], [9.12, 6.93, 10.12]], "Sn": [[2.65, 5.12, 8.4], [10.05, 7.82, 1.0], [3.01, 3.7, 3.2], [5.23, 0.21, 9.71], [0.5, 8.72, 4.39], [2.58, 8.62, 7.57], [1.37, 1.32, 7.65], [5.74, 9.28, 6.48], [4.32, 7.95, 10.1], [9.92, 9.17, 7.7], [10.84, 0.53, 2.77], [7.93, 6.59, 6.33], [3.08, 0.52, 5.12], [4.14, 3.14, 10.68], [2.43, 7.29, 1.81], [1.11, 5.8, 5.8], [8.81, 10.63, 10.78], [9.47, 5.73, 3.71], [8.19, 9.39, 4.43], [1.62, 10.11, 10.36], [9.8, 5.58, 8.84]], "W": [[6.47, 3.8, 3.95], [9.3, 2.07, 8.29], [0.83, 4.56, 1.04], [5.18, 8.83, 3.18]]}}, "density": {"method": "The volume that VASP's r²SCAN+rVV10 gave after the learned potential's quench.", "known_error": "It was 4% from the measured density (root mean square) in 45 oxide glasses and dense films.", "g_per_cm3": 6.29}, "thermal_conductivity": {"method": "Calculated by the harmonic theory of Allen and Feldman, in r²SCAN+rVV10 without spin, by our plane-wave PAW DFT code. That relaxed the cell's atoms again at its volume, to 0.003 eV/Å, and found its force constants by perturbation theory, at 500 eV and Γ. They were interpolated to 4×4×4 wavevectors, with the long-ranged forces of the Born charges. A mode's diffusivity sums its couplings to the others by the heat flux, and we gave that sum's delta function a Gaussian's standard deviation of 1.1 meV, which is four spacings of the lower half of the modes. The modes have Bose–Einstein statistics, and the structure is frozen at every temperature. Anharmonicity, the long free paths of sound waves, any electrons' heat and a film's interfaces are left out.", "known_error": "It usually reads low, and it failed its check on films. For about 55 bulk oxide glasses at room temperature, it gave a median 0.8 of the measured value, and 0.65 to 1.1 for eight in ten. About a quarter of those were measured as diffusivities, which we multiplied by our own heat capacities. For 19 oxide and nitride films the median was 0.8 too, but that range was 0.5 to 1.6, and it predicted the changes between one laboratory's films no better than assuming none. In–Zn and In–Ga–Zn oxides read 0.45 to 0.75, and no oxide of Hf or Zr could be checked. Other temperatures are nearly unchecked, and the cold values can be much lower still, as Si₃N₄'s was at 100 K.", "at_300_k_w_per_m_k": 0.76, "along_x_y_and_z_at_300_k_w_per_m_k": [0.73, 0.805, 0.746], "by_temperature_w_per_m_k": {"100 K": 0.415, "150 K": 0.552, "200 K": 0.646, "250 K": 0.713, "300 K": 0.76, "400 K": 0.82, "500 K": 0.853, "600 K": 0.873}}, "dielectric_response": {"method": "Perturbation theory in r²SCAN+rVV10 by our DFT code, on a shifted 2×2×2 mesh, with the ions' part from the harmonic modes at Γ. One soft mode can dominate that part in a cell.", "known_error": "These weren't themselves checked against measurements. In 356 oxide cells both constants were a median 2% above those of a method in VASP, whose static constant erred by about 25% against measured oxides. That one was 1.6 to 1.8 times too high for five of nine films with much La or Zr, and only 0.4 to 0.6 of the four highest measured constants, those of Nb₂O₅, SrTa₂O₆, LaLuO₃ and a bismuth borate.", "electronic_dielectric_constant": 4.06, "static_dielectric_constant": 13.0, "mean_born_charges_e": {"Ga": 3.22, "O": -2.04, "Sn": 4.12, "W": 5.57}}, "run_times": ["r²SCAN+rVV10 relaxation, perturbation theory with a field and Allen–Feldman sums in our DFT code (99 atoms): 614 s on 16 vCPUs (AMD EPYC)."]}